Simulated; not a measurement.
{"formula": "Mn", "space_group": "C2/m", "property": "plasma frequency and Fermi velocity", "method": {"name": "r²SCAN", "program": "The DFT code and BoltzTraP2 26.3.1", "known_error": "In our tests on 28 metals, its plasma frequencies missed the measured ones by 13% in the median and were mostly too high, most of all in the magnets Fe and FeSn, at 1.7 and 2.6 times the measured."}, "notes": ["BoltzTraP2 interpolated the bands from 1633 irreducible k-points. The sums over the Fermi surface are at 300 K, without spin–orbit coupling. The plasma frequency is Drude's, unscreened. All electrons are taken to have one mean free path λ, which isn't calculated. Correlations that make electrons heavier are left out.", "These are the figures of the magnetic order that is given, and can change much with that order.", "The remaining notes are on the crystal's structure and ground state.", "r²SCAN can give a metal moments that are too large, or that the real one lacks, and can choose the wrong order.", "r²SCAN's large moments on Mn made several metals' volumes over 5% too large in our tests."], "values": {"plasma_frequency_eV": 4.5, "rms_fermi_velocity_1e5_m_per_s": 4.17, "resistivity_times_mean_free_path_1e-16_ohm_m2": 10.9, "lowest_plasma_frequency_eV": 2.1, "highest_plasma_frequency_eV": 5.51, "resistivity_times_mean_free_path_along_best_axis_1e-16_ohm_m2": 7.96, "resistivity_times_mean_free_path_along_worst_axis_1e-16_ohm_m2": 39.2}, "structure": {"cell": {"a": 4.599, "b": 2.877, "c": 6.891, "beta": 104.79}, "sites": [["Mn", "2a", 0, 0, 0], ["Mn", "4i", 0.2631, 0, 0.6663]], "relaxed_in": "r²SCAN", "starting_structure": "a calculated one from the Alexandria database"}, "ground_state": {"method": "r²SCAN", "program": "dft", "energy_above_hull_meV_per_atom": 8, "magnetic_order": "antiferromagnetic"}, "notes_on_the_results": {"notes": ["The plasma frequency is 5.51 eV along b, 5.09 at 26° from the normal to the bc plane and 2.10 at 3° from [10−1], with a root mean square of 4.50. On their own k-mesh, these sums have 0.65 states per eV and atom at the Fermi level.", "The resistivity times λ is 7.96 × 10⁻¹⁶ Ω m² along b, 8.03 at 25° from [101] and 39.2 at 2° from [10−1], with a harmonic mean of 10.9.", "The remaining notes are on the crystal's structure and ground state.", "The crystal's relaxation began in space group R-3m with 3 atoms in the primitive cell, and didn't keep that symmetry.", "Another structure of this formula, in space group Im-3m, lies 8 meV per atom below the crystal."]}, "run_times": {"this_property": ["r²SCAN single point with band energies, 6 runs (6 atoms, 968 k-points, spin-polarised): from 12 s (bands at 216 k-points) to 18 s (bands at 816 k-points) on 16 vCPUs (AMD EPYC), summing to 90 s.", "BoltzTraP2, band interpolation and Boltzmann transport, 3 runs (6 atoms, 12 bands): from 7 s (216 irreducible k-points) to 17 s (1,633 irreducible k-points) on 4 vCPUs (AMD EPYC), summing to 32 s.", "Together these used 26 vCPU-minutes."]}}